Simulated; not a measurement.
{"material": "amorphous Ba₂Ta₂O₇ on Si", "family": "amorphous insulators on silicon, germanium and other cubic channels", "design": {"channel": "Si", "host": "Ta", "guest": "Ba", "share": 0.5, "nitrogen": 0}, "what": "one cell of amorphous Ba₂Ta₂O₇", "formula": "Ba18Ta18O63", "method": "Quenched from the melt with the learned potential PET-MAD, which also gave the vibrations, and relaxed with its cell in r²SCAN (our DFT code). The gap with vibrations is from one snapshot, so its difference from the gap at rest is noisy. A gap is at Γ. It passes over one filled level for every 20 anions, and up to as many empty ones that are spread over fewer than ten atoms. The optical permittivity is from r²SCAN in VASP.", "check_against_measurements": {"summary": "This method failed its check, against internal photoemission from one group on 12 channels and photoemission from seven groups on silicon. Between channels, a change in the insulator's conduction edge over the channel's valence edge was 0.68 eV off (root mean square), where 0.5 was allowed and predicting no change gives 0.70. A change of insulator was 0.69 eV off for electrons, against 0.64, and 0.87 for holes, against 0.92. Without silica, both were about twice as far off as predicting no change. Against internal photoemission, the conduction edges of insulators other than silica lay 0.5 eV too low on silicon, on average, and 0.5 eV too high on germanium. Barriers for holes were 0.7 eV too high on average, and Al₂O₃'s and HfO₂'s on silicon 0.9 to 2.3 eV too high. Nine of the alloy channels weren't compared, SiGe among them. The channel's gap, which the barrier for electrons subtracts, is unchecked, as are the density, the permittivity and the bonds.", "properties": {}}, "caveats": ["By our own rule, a cell is partly crystallised if its cations' strongest Bragg peak is over half a perfect crystal's. Glassy ones have 0.15 to 0.4 of it, and some lie between.", "The hybrid's gaps of these glasses can miss those of real films by about 2 eV either way. Silica's is 9.9 eV against a measured 8.9 (Afanas'ev and Stesmans, 2000)."], "quench_ps": 14.1, "partly_crystallised": false, "density_g_cm3": 5.999, "optical_permittivity_zz": 3.255, "gap_ev": {"r2scan": 4.319, "hse06": 5.367, "dielectric_dependent_pbe0": 6.644, "dielectric_dependent_pbe0_with_vibrations": 6.611}, "cations": {"Ba": {"anions_around": 6.667, "median_bond_angstrom": 2.742}, "Ta": {"anions_around": 5.222, "median_bond_angstrom": 1.942}}, "largest_force_left_ev_angstrom": 0.051, "structure_from_learned_potential": {"lattice_angstrom": [[12.42, 0.0, 0.0], [0.0, 12.42, 0.0], [0.0, 0.0, 12.42]], "sites_fractional": [["Ba", 0.8019, 0.3925, 0.9263], ["O", 0.1461, 0.2033, 0.9861], ["O", 0.9437, 0.6001, 0.4184], ["Ta", 0.3315, 0.7378, 0.9306], ["Ba", 0.2816, 0.0632, 0.8928], ["Ta", 0.7104, 0.3867, 0.6523], ["Ta", 0.066, 0.9152, 0.7373], ["Ba", 0.8915, 0.9639, 0.3164], ["O", 0.6221, 0.5244, 0.9631], ["O", 0.689, 0.7375, 0.8402], ["O", 0.0366, 0.019, 0.6391], ["Ta", 0.1475, 0.0329, 0.2742], ["O", 0.2634, 0.9599, 0.2157], ["O", 0.4787, 0.1394, 0.8709], ["O", 0.2419, 0.3612, 0.3486], ["Ta", 0.4957, 0.9285, 0.433], ["Ta", 0.2277, 0.7264, 0.7041], ["O", 0.3258, 0.873, 0.9951], ["Ba", 0.8953, 0.1729, 0.5611], ["Ta", 0.0508, 0.2336, 0.8621], ["O", 0.5061, 0.0461, 0.3286], ["O", 0.013, 0.137, 0.3618], ["O", 0.1887, 0.7481, 0.8717], ["O", 0.7729, 0.986, 0.6157], ["Ta", 0.0851, 0.2872, 0.1108], ["Ba", 0.675, 0.3879, 0.3498], ["O", 0.4901, 0.7183, 0.9921], ["O", 0.3588, 0.2675, 0.6353], ["Ta", 0.8815, 0.6695, 0.0784], ["Ba", 0.0753, 0.5384, 0.2553], ["Ba", 0.4372, 0.494, 0.0807], ["O", 0.5662, 0.4565, 0.6257], ["O", 0.6088, 0.2257, 0.2342], ["O", 0.4843, 0.0766, 0.0929], ["Ba", 0.6582, 0.1042, 0.7599], ["Ba", 0.8988, 0.6467, 0.6534], ["O", 0.2909, 0.6219, 0.0147], ["Ba", 0.4706, 0.8886, 0.1482], ["O", 0.373, 0.4742, 0.5326], ["O", 0.9213, 0.8385, 0.7718], ["Ba", 0.2501, 0.7939, 0.4046], ["O", 0.7592, 0.1481, 0.3886], ["O", 0.0775, 0.9754, 0.8743], ["O", 0.0318, 0.3363, 0.2573], ["O", 0.8932, 0.8459, 0.0148], ["Ta", 0.6554, 0.0986, 0.2958], ["Ta", 0.6304, 0.6707, 0.9617], ["O", 0.7479, 0.9507, 0.8857], ["O", 0.2594, 0.5873, 0.3499], ["O", 0.0327, 0.6725, 0.092], ["O", 0.2216, 0.1377, 0.3843], ["O", 0.0841, 0.769, 0.6595], ["Ta", 0.832, 0.6796, 0.3659], ["O", 0.7205, 0.7424, 0.6147], ["O", 0.0819, 0.2922, 0.507], ["Ta", 0.7152, 0.8736, 0.5424], ["Ba", 0.5169, 0.6652, 0.6301], ["O", 0.6788, 0.2045, 0.9757], ["O", 0.7273, 0.0235, 0.191], ["O", 0.2214, 0.9061, 0.7211], ["O", 0.0998, 0.9305, 0.3713], ["O", 0.0361, 0.0134, 0.1713], ["O", 0.8616, 0.5289, 0.1108], ["O", 0.1546, 0.1968, 0.7608], ["O", 0.1861, 0.5839, 0.7257], ["O", 0.6642, 0.9431, 0.4054], ["Ta", 0.8221, 0.8238, 0.8831], ["O", 0.9268, 0.1605, 0.8359], ["Ba", 0.3886, 0.2074, 0.2512], ["Ba", 0.8518, 0.0755, 0.0226], ["O", 0.7146, 0.7185, 0.0727], ["Ba", 0.1013, 0.5571, 0.9255], ["O", 0.1456, 0.4185, 0.0839], ["Ba", 0.1904, 0.3886, 0.6569], ["O", 0.7882, 0.3696, 0.5282], ["O", 0.4595, 0.8139, 0.3499], ["O", 0.4525, 0.4751, 0.2817], ["Ta", 0.5315, 0.1849, 0.0025], ["O", 0.7116, 0.598, 0.3688], ["O", 0.7722, 0.5005, 0.7267], ["Ta", 0.4729, 0.3365, 0.5707], ["O", 0.5947, 0.2547, 0.6074], ["O", 0.8703, 0.7342, 0.2304], ["O", 0.7563, 0.2819, 0.7473], ["O", 0.8322, 0.8083, 0.4499], ["O", 0.8732, 0.6583, 0.9225], ["O", 0.0324, 0.379, 0.8296], ["O", 0.4493, 0.3003, 0.0494], ["Ba", 0.1072, 0.8643, 0.0501], ["O", 0.1689, 0.1912, 0.2022], ["O", 0.559, 0.8762, 0.5685], ["Ba", 0.235, 0.0883, 0.5854], ["O", 0.9554, 0.2733, 0.0343], ["O", 0.3109, 0.721, 0.582], ["Ta", 0.3431, 0.4689, 0.3824], ["O", 0.3797, 0.7174, 0.7868], ["O", 0.4687, 0.3164, 0.4233], ["Ta", 0.1108, 0.2514, 0.3667], ["O", 0.3647, 0.9628, 0.4896]]}, "structure_after_r2scan": {"lattice_angstrom": [[11.946, -0.086, -0.045], [-0.086, 12.675, -0.068], [-0.045, -0.068, 12.316]], "sites_fractional": [["Ba", 0.7922, 0.3784, 0.9222], ["O", 0.1467, 0.2185, 0.9443], ["O", 0.9627, 0.6199, 0.4235], ["Ta", 0.3427, 0.7286, 0.9428], ["Ba", 0.2918, 0.0568, 0.942], ["Ta", 0.7074, 0.4068, 0.6283], ["Ta", 0.0932, 0.909, 0.7712], ["Ba", 0.8869, 0.9644, 0.3375], ["O", 0.5977, 0.4865, 0.974], ["O", 0.6764, 0.711, 0.8625], ["O", 0.0279, 0.9932, 0.6743], ["Ta", 0.1445, 0.0385, 0.2709], ["O", 0.2621, 0.9805, 0.1984], ["O", 0.4975, 0.1135, 0.8943], ["O", 0.244, 0.3671, 0.3109], ["Ta", 0.5098, 0.9271, 0.4349], ["Ta", 0.2424, 0.7012, 0.7067], ["O", 0.3519, 0.8603, 0.0074], ["Ba", 0.8859, 0.2016, 0.5411], ["Ta", 0.0331, 0.2453, 0.8323], ["O", 0.5272, 0.053, 0.3436], ["O", 0.0068, 0.146, 0.3466], ["O", 0.1993, 0.7628, 0.8582], ["O", 0.7785, 0.0123, 0.5951], ["Ta", 0.0932, 0.2912, 0.0825], ["Ba", 0.6706, 0.4223, 0.3131], ["O", 0.4873, 0.6786, 0.9973], ["O", 0.3475, 0.2637, 0.6157], ["Ta", 0.8498, 0.6885, 0.1151], ["Ba", 0.0694, 0.5337, 0.2563], ["Ba", 0.3931, 0.4688, 0.0616], ["O", 0.5506, 0.4563, 0.6233], ["O", 0.6258, 0.2362, 0.1979], ["O", 0.5222, 0.0641, 0.1188], ["Ba", 0.6742, 0.1245, 0.7611], ["Ba", 0.9328, 0.6607, 0.6307], ["O", 0.2588, 0.6373, 0.0255], ["Ba", 0.5348, 0.8617, 0.1453], ["O", 0.3595, 0.4624, 0.5172], ["O", 0.9541, 0.7924, 0.806], ["Ba", 0.2546, 0.79, 0.4235], ["O", 0.7588, 0.1469, 0.3719], ["O", 0.0679, 0.9642, 0.9138], ["O", 0.0279, 0.338, 0.2259], ["O", 0.8402, 0.7993, 0.0038], ["Ta", 0.6583, 0.1093, 0.2669], ["Ta", 0.6422, 0.6253, 0.9854], ["O", 0.7648, 0.9512, 0.858], ["O", 0.2608, 0.5875, 0.3445], ["O", 0.0051, 0.6693, 0.1033], ["O", 0.2185, 0.1536, 0.3727], ["O", 0.1319, 0.7929, 0.6512], ["Ta", 0.8315, 0.6726, 0.3666], ["O", 0.7594, 0.7944, 0.6862], ["O", 0.0633, 0.3281, 0.4665], ["Ta", 0.7332, 0.881, 0.5551], ["Ba", 0.5562, 0.6624, 0.6569], ["O", 0.6951, 0.2043, 0.9707], ["O", 0.7391, 0.0159, 0.1831], ["O", 0.2381, 0.9663, 0.7619], ["O", 0.1175, 0.9446, 0.3822], ["O", 0.027, 0.9957, 0.1751], ["O", 0.8391, 0.5781, 0.2351], ["O", 0.098, 0.222, 0.6992], ["O", 0.1552, 0.5799, 0.7166], ["O", 0.6796, 0.9199, 0.4099], ["Ta", 0.8031, 0.8153, 0.845], ["O", 0.9022, 0.17, 0.8292], ["Ba", 0.3883, 0.1953, 0.2517], ["Ba", 0.8781, 0.0601, 0.0141], ["O", 0.6716, 0.6897, 0.1214], ["Ba", 0.0725, 0.5691, 0.9231], ["O", 0.1571, 0.4231, 0.0598], ["Ba", 0.1796, 0.3965, 0.6281], ["O", 0.7772, 0.3822, 0.4982], ["O", 0.4603, 0.8243, 0.3419], ["O", 0.4607, 0.4875, 0.2614], ["Ta", 0.5504, 0.1746, 0.022], ["O", 0.7072, 0.6128, 0.4249], ["O", 0.7621, 0.5347, 0.684], ["Ta", 0.4662, 0.335, 0.555], ["O", 0.5952, 0.2623, 0.596], ["O", 0.8454, 0.7783, 0.2467], ["O", 0.7683, 0.3126, 0.725], ["O", 0.8434, 0.7957, 0.4772], ["O", 0.8064, 0.5841, 0.9996], ["O", 0.0107, 0.3901, 0.8256], ["O", 0.4368, 0.271, 0.0518], ["Ba", 0.1194, 0.8455, 0.0687], ["O", 0.1643, 0.1885, 0.1743], ["O", 0.5722, 0.8623, 0.5725], ["Ba", 0.2195, 0.0779, 0.5836], ["O", 0.9525, 0.2754, 0.0224], ["O", 0.3337, 0.6963, 0.5872], ["Ta", 0.3475, 0.4694, 0.3633], ["O", 0.3844, 0.6843, 0.7967], ["O", 0.471, 0.3266, 0.4029], ["Ta", 0.1045, 0.2619, 0.3405], ["O", 0.3768, 0.9603, 0.4998]]}, "run_times": ["r²SCAN and HSE06 on the channel's crystal in our DFT code (8 atoms): 26 s on 16 vCPUs (Intel Xeon).", "melt, quench and vibrations of the glass with PET-MAD, 6 runs (99 atoms): 1,516 to 2,154 s each on 4 vCPUs (AMD EPYC).", "r²SCAN relaxation of the glass in our DFT code, 6 runs (99 atoms): 281 to 821 s each on 16 vCPUs (AMD EPYC, Intel Xeon).", "levels of the glass in our DFT code, once with HSE06 and twice with dielectric-dependent PBE0, 6 runs (99 atoms): 267 to 786 s each on 16 vCPUs (AMD EPYC, Intel Xeon).", "melt and quench of the insulator on the channel with PET-MAD, 10 runs (203 atoms): 536 to 1,494 s each on 16 vCPUs (AMD EPYC, Intel Xeon).", "r²SCAN relaxation of the stack in our DFT code, 10 runs (203 atoms): 139 to 433 s each on 16 vCPUs (AMD EPYC, Intel Xeon)."]}